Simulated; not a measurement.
{"formula": "NaSn3SbTe5", "space_group": "R3m", "property": "Bader charges", "method": {"name": "r²SCAN+rVV10, with Bader's analysis of the density", "program": "our DFT code", "known_error": "In our tests on over 100 crystals, our DFT code's and VASP's mean charges of an element differed by 0.01 e in the median, and by about 0.3 e at most, in perchlorates, where our DFT code's match a calculation with all the electrons."}, "notes": ["Sites are numbered by element in the order of the structure's list, and are given only where an element's atoms differ by 0.05 e or more.", "A Bader charge is not an oxidation state: in a salt it's usually smaller, and in an alloy it also counts how the atoms share the space.", "Our own script averages the atoms' charges, and gives any maximum of the density on a bond between two like atoms of a non-metal or metalloid to those atoms.", "The values leave out spin–orbit coupling.", "The remaining notes are on the crystal's structure and ground state.", "Without spin–orbit coupling, a narrow gap in r²SCAN+rVV10 of a compound of Sb, Te, Hg or Tl can be too wide as well as too narrow.", "With spin–orbit coupling a gap in r²SCAN+rVV10 is usually too narrow, so it needn't be nearer the real one than the gap without."], "structure": {"cell": {"a": 4.427, "c": 56.178}, "sites": [["Na", "3a", 0, 0, 0], ["Sn", "3a", 0, 0, 0.1985], ["Sn", "3a", 0, 0, 0.3974], ["Sn", "3a", 0, 0, 0.7977], ["Sb", "3a", 0, 0, 0.5999], ["Te", "3a", 0, 0, 0.1017], ["Te", "3a", 0, 0, 0.2977], ["Te", "3a", 0, 0, 0.5021], ["Te", "3a", 0, 0, 0.7014], ["Te", "3a", 0, 0, 0.9022]], "relaxed_in": "r²SCAN+rVV10", "starting_structure": "a calculated one, made by putting other elements into a structure from the Materials Project or the Crystallography Open Database and relaxing it with the learned potential PET-OMat"}, "values": {"mean_charges_e": {"Na": 0.84, "Sn": 0.69, "Sb": 0.66, "Te": -0.71}, "charges_of_unlike_sites_e": {"Te1": -0.67, "Te2": -0.76, "Te3": -0.66, "Te4": -0.92, "Te5": -0.54}, "mean_basin_volumes_Å3": {"Na": 10.3, "Sn": 26.1, "Sb": 25.8, "Te": 40.7}}, "ground_state": {"method": "r²SCAN+rVV10", "program": "our DFT code", "energy_above_hull_meV_per_atom": 2, "magnetic_order": "none"}, "run_times": {"this_property": ["Our DFT code, r²SCAN+rVV10 single point with Bader charges (10 atoms, 169 k-points): 98 s on 4 vCPUs (Intel Xeon)."]}}